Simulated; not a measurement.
{"formula": "NaBa4Re3O12", "space_group": "Im-3m", "property": "spin–orbit splittings at the band edges", "method": {"name": "r²SCAN with spin–orbit coupling", "program": "dft", "known_error": "In our tests on 11 semiconductors with no atom heavier than tellurium, r²SCAN's split-off energies were typically 5% under the measured ones (in Carrier and Wei, arXiv:cond-mat/0403409), while its gaps are usually too narrow, and its spin splittings have had only one test against measurement (Sakano et al., arXiv:1205.3005)."}, "notes": ["The bands, and so the gap, were made self-consistent with spin–orbit coupling, with no atom moved.", "The crystal has an inversion, which with time reversal keeps every level twofold, so no band's spins are split.", "The ground state's gap with the coupling is from another run, whose band edges were sought in another way.", "Coordinates of k are in the reciprocal axes of the conventional cell."], "values": {"r²SCAN_gap_without_the_coupling_eV": 0.63, "r²SCAN_gap_with_the_coupling_eV": 0.64, "valence_top_at": "near k = (0.38, 0.37, 0.37)", "conduction_bottom_at": "P", "valence_spin_splitting_meV": 0, "valence_spin_splitting_coefficient_α_eV_Å": 0, "conduction_spin_splitting_meV": 0, "conduction_spin_splitting_coefficient_α_eV_Å": 0}, "structure": {"cell": {"a": 8.143}, "sites": [["Na", "2a", 0, 0, 0], ["Ba", "8c", 0.25, 0.25, 0.25], ["Re", "6b", 0, 0.5, 0.5], ["O", "12d", 0.25, 0, 0.5], ["O", "12e", 0.272, 0, 0]], "relaxed_in": "r²SCAN", "starting_structure": "a calculated one from the Alexandria database"}, "ground_state": {"method": "r²SCAN", "program": "dft", "energy_above_hull_meV_per_atom": 54, "magnetic_order": "none"}, "notes_on_the_results": {"notes": ["Without the coupling, neither edge is a threefold level that lies clear of the other bands, so no split-off energy is given.", "The remaining notes are on the crystal's structure and ground state.", "At its size, the gap in r²SCAN is typically 20 to 40% too narrow, by our tests, and can be under half the real one."]}, "run_times": {"this_property": ["r²SCAN+SOC single point with band energies (20 atoms, 4×4×4 k-mesh, with a search for the band edges over many further k-points): 14 s on 16 vCPUs (Intel Xeon)."]}}